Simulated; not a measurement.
{"series": "Guests making the same hops into vacancies of amorphous Pd₈₀Si₂₀, in which only the guest changes", "guest": "V", "host": "amorphous Pd₈₀Si₂₀", "what": "One V atom on a site of Pd, hopping into a vacancy of that site's element beside it. A real glass needn't diffuse by vacancies, which can close up, above all when it's warm.", "method": "Plane-wave PAW DFT in our DFT code, in neutral cells at the host's own lattice, with a Gaussian smearing of 0.1 eV and no vibrational terms. r²SCAN relaxed the atoms to about 0.025 eV/Å, and ran climbing-image elastic bands to 0.06, at the one k-point (¼, ¼, ¼) and without the program's default test that a top has only one unstable direction. Its energies are single points with a search for lower electronic states, on a shifted 2×2×2 mesh, with a smooth cutoff centred on 510 eV, and are extrapolated to no smearing. PBEsol and RPBE have the same structures, scaled to the host's volume in that functional, with no relaxation or search of their own, so a very low barrier can come out negative. They start from r²SCAN's state, or for a foreign guest from V to Ni afresh, with a moment on it.", "search": "The learned potential PET-MAD-S 1.6 tried 24 random vacancies, each with up to three of its nearest like atoms. 17 stayed open at both ends of a hop with a barrier, and each took its easiest such hop. r²SCAN ran 12 of them for the host's own atom, and these are among those that it confirmed. So they aren't a fair sample of all its sites, and probably favour that atom over a guest. A guest starts from that atom's band. The potential also relaxed three bowed paths for it, and r²SCAN ran the lowest that went another way, if that was about as low. Other neighbours' hops, and the vacancy's way back round the guest, weren't tried.", "definitions": "The substitution energy is that of exchanging a host atom for the guest, with both elements as reservoirs. It and the binding count from any lower state to which the host relaxed once its atom was put back (host_settled_by_eV). A vacancy's formation energy is against its own element too. The binding is positive where the guest makes the vacancy cheaper to form. The barrier is the path's top over its start. The activation over the host's own atom is the guest's barrier, less that atom's on the same hop and less the binding. An element's reference is its crystal, relaxed in each functional: body-centred cubic V; face-centred cubic Pd (μB an atom: 0.4 in r²SCAN, 0.2 in PBEsol, 0.4 in RPBE, though the real metal is no magnet). A rate is (kT/h) exp(−barrier/kT), with that prefactor assumed, for a guest that is already at the start. It ignores the hop back, and so is no rate of diffusion. Neighbours lie within 0.45 Å of the sum of the two covalent radii. Charges and volumes are Bader's, and are null where the program warned of unstable basins at or beside the guest, and for Be, whose charges proved erratic. Moments are Hirshfeld's, and in a host that is otherwise no magnet a small one on the cell alone may be an artefact. atoms_near lists those within 3.6 Å of the guest, by their x, y and z from it in Å. band is at the one k-point, and gives each image's distance of the guest from its start in Å, and its energy in eV. Of the other bands, an unfinished one was usually stopped as too high, so its top is no saddle, and one to no well ends under 0.05 eV below its top. band's_warnings are the program's own codes. estimated_change_at_a_relaxed_volume_eV comes from the pressures and the bulk modulus, and isn't included in any value.", "lab_check": "This missed its check. In 16 cases in Pd–Cu–Si and Fe–Ni–B glasses, changes between guests in the main method's mean activation over the host's own atom were set against those in measured activation energies of diffusion (as tabulated by Faupel et al., Rev. Mod. Phys., 2003). They were off by a mean of 0.92 eV, or 105% of their measured size, and 20 of the 45 over 0.3 eV had the right sign. No barrier, binding, substitution energy or vacancy's energy was checked by itself.", "known_errors": "Sites differ, and one guest's barriers in one host scatter by a median 60% of their mean. A missed path leaves a barrier too high. Twice as many bowed paths from another seed moved 48 barriers by a mean of 0.000 eV (0.0% of their mean size). Going from the one k-point to the mesh moved 1309 barriers of voids and vacancies by a mean of 0.05 eV (5% of their mean size), and a 3×3×3 mesh then moved 16 voids' barriers by a mean of 0.02 eV (1% of their mean size). VASP's r²SCAN, on the same structures, differed from 23 barriers by a mean of 0.005 eV (0.5% of their mean size). The test of a top's order left 13 voids' barriers unchanged, 12 of them in metallic glasses. Three more, in trial cells of nitrides, gave no comparison, as the repeat found a lower start. No larger cell was tried.", "the_host": {"cells": "3 periodic cells with no surface, chosen from four or five for a low energy and no strong Bragg peak, though so small a cell can be partly ordered or demixed. Learned potentials quenched them from the melt (NEP89, under 1 GPa, at about 2 and 8 K/ps). The learned PET-MAD-S 1.6 annealed each briefly and kept whichever of 490 or more local disturbances, swaps of unlike atoms among them, lowered it, and r²SCAN relaxed it to about zero stress. Such a glass can still settle further, and a deposited film can be more porous, less pure or crystalline.", "atoms_in_a_cell": {"Pd": 80, "Si": 20}, "in_r²SCAN_without_spin": {"density_g_cm3": 10.2, "one_cell's_rough_bulk_modulus_GPa": 170, "states_at_the_Fermi_level_per_eV_and_atom": 0.42, "mean_Bader_charges_e": {"Pd": -0.27, "Si": 1.08}}}, "over_the_hops": {"on_Pd_sites": {"substitution_energy_eV": {"count": 4, "mean": {"r²SCAN": 0.26, "PBEsol": 0.46, "RPBE": 0.4}, "r²SCAN's_range": [-0.05, 0.69], "r²SCAN's_standard_error": 0.16, "methods'_agreement_beyond_0.05_eV": {"on_each_member's_sign": {"agree": 3, "disagree": 1}, "on_each_pair's_order": {"agree": 6, "disagree": 0}}}, "binding_to_the_vacancy_eV": {"count": 3, "mean": {"r²SCAN": -0.09, "PBEsol": -0.15, "RPBE": -0.14}, "r²SCAN's_range": [-0.14, -0.05], "r²SCAN's_standard_error": 0.03, "methods'_agreement_beyond_0.05_eV": {"on_each_member's_sign": {"agree": 3, "disagree": 0}, "on_each_pair's_order": {"agree": 1, "disagree": 0, "too_close_to_tell": 2}}}, "barrier_eV": {"count": 2, "mean": {"r²SCAN": 0.23, "PBEsol": 0.34, "RPBE": 0.27}, "r²SCAN's_range": [0.06, 0.4], "r²SCAN's_standard_error": 0.17, "methods'_agreement_beyond_0.05_eV": {"on_each_member's_sign": {"agree": 2, "disagree": 0}, "on_each_pair's_order": {"agree": 1, "disagree": 0}}}, "activation_over_the_host's_own_atom_eV": {"count": 2, "mean": {"r²SCAN": -0.06, "PBEsol": 0.11, "RPBE": 0.03}, "r²SCAN's_range": [-0.24, 0.13], "r²SCAN's_standard_error": 0.19, "methods'_agreement_beyond_0.05_eV": {"on_each_member's_sign": {"agree": 1, "disagree": 0, "too_close_to_tell": 1}, "on_each_pair's_order": {"agree": 1, "disagree": 0}}}}}, "hops": [{"hop": 1, "cell": 1, "between_sites_of": "Pd", "no_barrier": "The guest hardly rests at its start, as its path rises by under 0.05 eV, on the band or in the single points.", "no_binding": "The pair falls from its start with hardly any barrier, so that is no resting place.", "barrier_of_the_host's_own_atom_eV": {"r²SCAN": 0.18, "PBEsol": 0.19, "RPBE": 0.17}, "vacancy's_formation_energy_with_no_guest_eV": {"PBEsol": 1.27, "RPBE": 0.98}, "in_r²SCAN": {"with_no_vacancy": {"distance_from_the_site_Å": 0.2, "neighbours": {"Pd": {"count": 11, "shortest_Å": 2.55, "mean_Å": 2.81}, "Si": {"count": 1, "shortest_Å": 2.51, "mean_Å": 2.51}}, "charge_e": 1.21, "volume_Å³": 10.5, "moment_μB": 2.0, "cell's_moment_μB": 2.3, "moment's_size_in_each_method_μB": {"r²SCAN": 2.0, "PBEsol": 1.3, "RPBE": 1.8}}, "at_the_start": {"neighbours": {"Pd": {"count": 10, "shortest_Å": 2.61, "mean_Å": 2.9}, "Si": {"count": 1, "shortest_Å": 2.65, "mean_Å": 2.65}}, "charge_e": 1.21, "volume_Å³": 11.7, "moment_μB": 2.2, "cell's_moment_μB": 2.5, "moment's_size_in_each_method_μB": {"r²SCAN": 2.2, "PBEsol": 1.8, "RPBE": 2.1}, "atoms_near": "Pd 0.73 -1.90 1.65; Pd 0.40 2.03 -1.63; Pd -0.53 -2.49 -0.74; Si 2.53 -0.80 0.02; Pd -1.36 2.21 0.68; Pd -0.69 0.28 2.61; Pd -0.56 -0.47 -2.64; Pd 2.24 0.01 -2.19; Pd -2.09 -1.94 1.48; Si -2.04 1.99 -1.62; Pd 2.78 1.76 -0.12; Pd 2.46 0.21 2.25; Pd 1.04 2.63 1.86"}}}, {"hop": 2, "cell": 1, "between_sites_of": "Pd", "no_barrier": "From both sites the guest relaxed to within 1 Å of one place, so it makes no hop between them.", "substitution_energy_eV": {"r²SCAN": -0.05, "PBEsol": 0.14, "RPBE": 0.11}, "binding_to_the_vacancy_eV": {"r²SCAN": -0.06, "PBEsol": -0.17, "RPBE": -0.14}, "barrier_of_the_host's_own_atom_eV": {"r²SCAN": 0.32, "PBEsol": 0.11, "RPBE": 0.32}, "vacancy's_formation_energy_with_no_guest_eV": {"r²SCAN": 1.43, "PBEsol": 1.51, "RPBE": 1.29}, "in_r²SCAN": {"with_no_vacancy": {"distance_from_the_site_Å": 0.2, "neighbours": {"Pd": {"count": 11, "shortest_Å": 2.56, "mean_Å": 2.81}, "Si": {"count": 2, "shortest_Å": 2.7, "mean_Å": 2.85}}, "charge_e": 1.23, "volume_Å³": 10.5, "moment_μB": 2.0, "cell's_moment_μB": 2.3, "moment's_size_in_each_method_μB": {"r²SCAN": 2.0, "PBEsol": 1.4, "RPBE": 1.8}}, "at_the_start": {"neighbours": {"Pd": {"count": 10, "shortest_Å": 2.61, "mean_Å": 2.84}, "Si": {"count": 2, "shortest_Å": 2.71, "mean_Å": 2.85}}, "charge_e": 1.22, "volume_Å³": 11.7, "moment_μB": 2.2, "cell's_moment_μB": 2.6, "moment's_size_in_each_method_μB": {"r²SCAN": 2.2, "PBEsol": 1.8, "RPBE": 2.1}, "atoms_near": "Pd -0.40 -1.85 1.79; Pd -1.57 2.12 -0.56; Pd 2.56 0.76 0.41; Si -0.50 0.82 -2.54; Pd 1.72 -0.38 -2.08; Pd 0.81 0.39 2.63; Pd 2.13 -1.84 0.39; Pd 1.21 2.17 -1.45; Pd -0.61 -1.87 -2.24; Si 0.19 -2.98 -0.24; Pd 0.87 2.70 1.12; Pd -2.63 -0.15 -1.70; Pd -2.39 -2.40 -0.02"}}}, {"hop": 3, "cell": 2, "between_sites_of": "Pd", "barrier_eV": {"r²SCAN": 0.4, "PBEsol": 0.5, "RPBE": 0.41}, "end_over_start_eV": {"r²SCAN": -1.06, "PBEsol": -1.0, "RPBE": -0.99}, "substitution_energy_eV": {"r²SCAN": 0.28, "PBEsol": 0.52, "RPBE": 0.4}, "binding_to_the_vacancy_eV": {"r²SCAN": -0.05, "PBEsol": -0.09, "RPBE": -0.1}, "activation_over_the_host's_own_atom_eV": {"r²SCAN": 0.13, "PBEsol": 0.22, "RPBE": 0.2}, "barrier_of_the_host's_own_atom_eV": {"r²SCAN": 0.32, "PBEsol": 0.37, "RPBE": 0.31}, "vacancy's_formation_energy_with_no_guest_eV": {"r²SCAN": 1.72, "PBEsol": 1.92, "RPBE": 1.55}, "log10_of_the_hop's_rate_per_s": {"100 °C": {"r²SCAN": 7.5, "PBEsol": 6.1, "RPBE": 7.4, "spread": 1.4}, "400 °C": {"r²SCAN": 10.1, "PBEsol": 9.4, "RPBE": 10.1, "spread": 0.7}}, "in_r²SCAN": {"with_no_vacancy": {"distance_from_the_site_Å": 0.2, "neighbours": {"Pd": {"count": 10, "shortest_Å": 2.53, "mean_Å": 2.75}, "Si": {"count": 3, "shortest_Å": 2.63, "mean_Å": 2.73}}, "charge_e": 1.23, "volume_Å³": 10.0, "moment_μB": 1.9, "cell's_moment_μB": 2.3, "moment's_size_in_each_method_μB": {"r²SCAN": 2.0, "PBEsol": 1.4, "RPBE": 1.8}}, "at_the_start": {"neighbours": {"Pd": {"count": 9, "shortest_Å": 2.51, "mean_Å": 2.76}, "Si": {"count": 3, "shortest_Å": 2.61, "mean_Å": 2.75}}, "charge_e": 1.22, "volume_Å³": 10.7, "moment_μB": 2.0, "cell's_moment_μB": 2.4, "moment's_size_in_each_method_μB": {"r²SCAN": 2.0, "PBEsol": 1.5, "RPBE": 1.9}, "atoms_near": "Pd 0.40 0.61 -2.40; Pd -1.99 -0.45 -1.63; Si 1.65 -1.79 0.94; Pd 2.03 -1.28 -1.26; Pd -0.18 -1.20 2.43; Si -1.35 1.06 2.14; Pd 0.58 2.42 1.16; Pd -1.82 2.11 -0.09; Pd -2.52 -0.75 1.01; Si 0.38 2.62 -1.20; Pd 2.49 1.34 -0.67; Pd 2.24 0.31 2.02; Si -1.64 -2.90 1.25"}, "at_the_top": {"neighbours": {"Pd": {"count": 7, "shortest_Å": 2.46, "mean_Å": 2.75}, "Si": {"count": 2, "shortest_Å": 2.53, "mean_Å": 2.68}}, "charge_e": 1.19, "volume_Å³": 11.9, "moment_μB": 2.1, "cell's_moment_μB": 2.4, "moment's_size_in_each_method_μB": {"r²SCAN": 2.1, "PBEsol": 1.7, "RPBE": 2.0}, "atoms_near": "Pd -1.96 0.37 -1.44; Si 2.05 -0.84 1.22; Pd 0.57 1.48 -2.00; Pd 2.36 -0.34 -1.05; Pd -2.32 0.19 1.33; Pd 0.12 -0.24 2.68; Si -1.38 -1.99 1.45; Pd -0.01 -1.00 -2.90; Pd -1.45 2.84 0.12; Si -1.01 1.94 2.38; Pd 2.78 2.23 -0.35"}, "moving_most_across_the_top": "the guest", "at_the_end": {"neighbours": {"Pd": {"count": 11, "shortest_Å": 2.64, "mean_Å": 2.89}, "Si": {"count": 2, "shortest_Å": 2.65, "mean_Å": 2.77}}, "charge_e": 1.21, "volume_Å³": 11.2, "moment_μB": 2.1, "cell's_moment_μB": 2.4, "moment's_size_in_each_method_μB": {"r²SCAN": 2.1, "PBEsol": 1.6, "RPBE": 2.0}}, "jump_Å": 2.71, "neighbours_left_behind": 7, "other_atoms_that_moved_over_1_Å": ["Pd 2.2"], "band": [[0.0, 0.0], [0.9, 0.41], [1.9, -0.05], [2.6, -0.41], [2.7, -0.52], [2.6, -0.62], [2.7, -0.95], [2.7, -1.11]], "moved_with_spin": true, "rise_in_the_cell's_pressure_from_start_to_top_GPa": 0.13, "estimated_change_at_a_relaxed_volume_eV": {"barrier": 0.0}}, "notes_on_the_results": {"doubts": ["At the end, a host atom lies over 1 Å from its place in the hop of the host's own atom."]}}, {"hop": 4, "cell": 3, "between_sites_of": "Pd", "barrier_eV": {"r²SCAN": 0.06, "PBEsol": 0.17, "RPBE": 0.12}, "end_over_start_eV": {"r²SCAN": -0.59, "PBEsol": -0.61, "RPBE": -0.46}, "substitution_energy_eV": {"r²SCAN": 0.69, "PBEsol": 0.9, "RPBE": 0.79}, "binding_to_the_vacancy_eV": {"r²SCAN": -0.14, "PBEsol": -0.19, "RPBE": -0.19}, "activation_over_the_host's_own_atom_eV": {"r²SCAN": -0.24, "PBEsol": 0.0, "RPBE": -0.13}, "barrier_of_the_host's_own_atom_eV": {"r²SCAN": 0.45, "PBEsol": 0.36, "RPBE": 0.44}, "vacancy's_formation_energy_with_no_guest_eV": {"r²SCAN": 1.2, "PBEsol": 1.44, "RPBE": 1.07}, "log10_of_the_hop's_rate_per_s": {"100 °C": {"r²SCAN": 12.1, "PBEsol": 10.6, "RPBE": 11.2, "spread": 1.5}, "400 °C": {"r²SCAN": 12.7, "PBEsol": 11.9, "RPBE": 12.2, "spread": 0.8}}, "in_r²SCAN": {"with_no_vacancy": {"distance_from_the_site_Å": 0.2, "neighbours": {"Pd": {"count": 9, "shortest_Å": 2.65, "mean_Å": 2.76}, "Si": {"count": 3, "shortest_Å": 2.56, "mean_Å": 2.59}}, "charge_e": 1.15, "volume_Å³": 10.1, "moment_μB": 1.9, "cell's_moment_μB": 2.5, "moment's_size_in_each_method_μB": {"r²SCAN": 1.9, "PBEsol": 1.2, "RPBE": 1.7}}, "at_the_start": {"neighbours": {"Pd": {"count": 9, "shortest_Å": 2.67, "mean_Å": 2.86}, "Si": {"count": 3, "shortest_Å": 2.59, "mean_Å": 2.61}}, "charge_e": 1.14, "volume_Å³": 11.3, "moment_μB": 2.2, "cell's_moment_μB": 2.9, "moment's_size_in_each_method_μB": {"r²SCAN": 2.2, "PBEsol": 1.7, "RPBE": 2.1}, "atoms_near": "Si -0.57 1.22 -2.21; Si -2.14 -0.11 1.49; Si 1.91 -1.25 1.32; Pd 2.35 0.69 -1.07; Pd -0.08 -0.97 2.52; Pd -2.09 -0.97 -1.48; Pd 0.26 2.69 -0.48; Pd 1.96 1.29 1.56; Pd 0.50 -0.85 -2.65; Pd -0.80 2.03 1.96; Pd -2.37 1.71 -0.43; Pd 2.37 -2.15 -0.90"}, "at_the_top": {"neighbours": {"Pd": {"count": 7, "shortest_Å": 2.59, "mean_Å": 2.86}, "Si": {"count": 3, "shortest_Å": 2.6, "mean_Å": 2.65}}, "charge_e": 1.15, "volume_Å³": 12.2, "moment_μB": 2.4, "cell's_moment_μB": 2.9, "moment's_size_in_each_method_μB": {"r²SCAN": 2.4, "PBEsol": 2.1, "RPBE": 2.3}, "atoms_near": "Pd -2.07 -0.29 -1.54; Si 2.19 -0.32 1.37; Pd 0.19 -0.12 2.64; Si -1.90 0.74 1.71; Si -0.23 1.95 -1.85; Pd 0.65 -0.12 -2.65; Pd 2.37 1.37 -0.89; Pd 2.55 -1.40 -0.81; Pd -1.98 -1.69 1.62; Pd -2.04 2.32 -0.23; Pd 2.17 2.14 1.73; Pd 0.81 -2.70 2.10; Pd 0.48 3.53 -0.24; Si -0.92 -2.08 -2.78"}, "moving_most_across_the_top": "the guest", "at_the_end": {"neighbours": {"Pd": {"count": 9, "shortest_Å": 2.62, "mean_Å": 2.81}, "Si": {"count": 3, "shortest_Å": 2.72, "mean_Å": 2.82}}, "charge_e": 1.22, "volume_Å³": 11.0, "moment_μB": 2.3, "cell's_moment_μB": 2.7, "moment's_size_in_each_method_μB": {"r²SCAN": 2.3, "PBEsol": 1.8, "RPBE": 2.1}}, "jump_Å": 2.52, "neighbours_left_behind": 7, "other_atoms_that_moved_over_1_Å": [], "band": [[0.0, 0.0], [0.5, 0.08], [0.8, 0.12], [1.4, -0.03], [2.1, -0.4], [2.4, -0.56], [2.5, -0.61]], "moved_with_spin": true, "rise_in_the_cell's_pressure_from_start_to_top_GPa": -0.08, "estimated_change_at_a_relaxed_volume_eV": {"barrier": 0.0}}}], "run_times": ["r²SCAN relaxations and elastic bands in our DFT code, for a hop into a vacancy, 4 runs (99 atoms): 26 to 36 s each on one H200.", "searches for lower electronic states, and single points in r²SCAN, PBEsol and RPBE, in our DFT code, 4 runs (99 atoms): 2,471 to 2,570 s each on 16 vCPUs (AMD EPYC, Intel Xeon).", "a search for paths on the learned potential PET-MAD-S 1.6, 4 runs (99 atoms): 459 to 502 s each on 4 vCPUs (Intel Xeon).", "r²SCAN relaxations and elastic bands in our DFT code, for a hop into a vacancy, 4 runs (99 atoms): 34 to 117 s each on one H100.", "searches for lower electronic states, and single points in r²SCAN, PBEsol and RPBE, in our DFT code, 9 runs (99 to 100 atoms): 33 to 120 s each on one H100.", "r²SCAN relaxations in our DFT code, of a guest on the host's site, 4 runs (100 atoms): 271 to 512 s each on 8 vCPUs (AMD EPYC 9755).", "r²SCAN relaxation of an element's crystal in our DFT code, 2 runs (1 atoms): 9 to 10 s each on 8 vCPUs (AMD EPYC).", "PBEsol relaxation of an element's crystal in our DFT code, 2 runs (1 atoms): 8 to 9 s each on 8 vCPUs (AMD EPYC).", "RPBE relaxation of an element's crystal in our DFT code, 2 runs (1 atoms): 8 s each on 8 vCPUs (AMD EPYC).", "searches for lower electronic states, and single points in r²SCAN, PBEsol and RPBE, in our DFT code, 2 runs (100 atoms): 31 to 34 s each on one H200."]}